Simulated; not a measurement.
{"formula": "Fe2MnAl", "space_group": "P4mm", "property": "orbital make-up of the electronic states", "method": {"name": "r²SCAN, with Löwdin's projections of the states", "program": "our DFT code", "known_error": "In our tests on 61 crystals, our DFT code and VASP agreed within 0.05 eV on a centre and 1 point on a share nine times in ten, but another choice of orbitals often changes a share by 10 to 60% of itself, and typically moves a centre by 0.1 eV, or by 0.3 for an early metal's d and 0.7 for a metal's p."}, "notes": ["Our DFT code projects the states on free atoms' orbitals, made orthogonal by Löwdin's method, and our own script averages over energy, so counts and shares are approximate.", "A shell's centre is the mean energy of the middle 80% of its filled states, over all its element's atoms, and its marks are the means around their 10% and 90% points. Its count includes its share of the bonds, so a formally empty shell has one too.", "Energies are from the Fermi level, and states are counted down to −12 eV, or −17 for Al 3p. A shell may have gaps between its marks, so its centre is a mean and needn't be a level. Weight in a distant band can pull a mark far out, and the centre too.", "Densities of states are of both spins, and are converged to about 5%, except beside narrow peaks and in dips. Those at the Fermi level are averaged over about 0.1 eV, so beside a steep edge they take in its tail.", "The rest of the states lies in shells that aren't named, such as most elements' outer s, or in no orbital, as between the atoms. Most metals' empty p shells aren't projected on, so their neighbours' counts and shares take in part of that weight.", "The remaining notes are on the crystal's structure and ground state.", "r²SCAN puts the magnetic metals Cr, Fe and Co too low in energy beside many of their compounds, so one that has been made can seem unstable, most of all where that element is among its competing phases.", "r²SCAN can give a metal moments that are too large, or that the real one lacks, and can choose the wrong order."], "caution": "The crystal's structure or ground state is in some doubt; see the notes after the results.", "values": {"filled_shells": {"Fe 3d": {"electrons_per_atom": 6.8, "centre_eV": -2.43, "lower_mark_eV": -4.4, "upper_mark_eV": -0.8}, "Mn 3d": {"electrons_per_atom": 5.8, "centre_eV": -2.46, "lower_mark_eV": -4.3, "upper_mark_eV": -0.9}, "Al 3p": {"electrons_per_atom": 2.6, "centre_eV": -3.78, "lower_mark_eV": -7.3, "upper_mark_eV": -1.0}}, "states_at_the_fermi_level_per_eV_per_atom": 0.67, "mean_states_per_eV_per_atom_in_ranges_from_the_fermi_level": {"−1.5 to 0 eV": 1.04, "−0.3 to 0 eV": 0.59, "0 to 0.3 eV": 0.6, "0 to 1.5 eV": 0.65}, "shares_at_the_fermi_level_percent": {"Fe 3d": 59, "Mn 3d": 19, "Al 3p": 7, "the rest": 16}, "states_at_the_fermi_level_per_eV_per_atom_of_its_element": {"Fe 3d": 0.79, "Mn 3d": 0.51, "Al 3p": 0.18}}, "structure": {"cell": {"a": 2.992, "c": 5.7}, "sites": [["Fe", "1a", 0, 0, 0], ["Fe", "1b", 0.5, 0.5, 0.2207], ["Mn", "1a", 0, 0, 0.4742], ["Al", "1b", 0.5, 0.5, 0.7486]], "relaxed_in": "r²SCAN", "starting_structure": "a calculated one from the Alexandria database"}, "ground_state": {"method": "r²SCAN", "program": "our DFT code", "energy_above_hull_meV_per_atom": 51, "magnetic_order": "ferromagnetic"}, "notes_on_the_results": {"notes": ["Within 1.5 eV of the Fermi level the density of states, per eV and atom and averaged over about 0.1 eV, is highest (1.88) at −1.40 eV. It stays above half of that from −2.83 to −0.83 eV, which reaches beyond those 1.5 eV. Within 1.5 eV of the Fermi level it is lowest (0.33) at +0.45 eV.", "The remaining notes are on the crystal's structure and ground state.", "Another structure of this formula, one from the Materials Project in space group F-43m, lies 37 meV per atom below the crystal."]}, "run_times": {"this_property": ["Our DFT code, r²SCAN single point with density of states (4 atoms, 864 k-points, 5,808-point k-mesh for the density of states, spin-polarised): 2.5 min on 4 vCPUs (Intel Xeon)."]}}